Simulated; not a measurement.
{"material": "A free film of anatase (I4₁/amd) TiO2 with (001) faces, 10 layers of cations thick, at its crystal's own lattice, bare", "series": ["A free film of anatase (I4₁/amd) TiO2 with (001) faces, at its crystal's own lattice, bare. What changes is the thickness."], "method": "Plane-wave PAW DFT in VASP 6.6.1, with static nuclei and a 600 eV cutoff, on a neutral periodic film of Ti10O20 with 14 Å of vacuum and a dipole correction. It was cut from the crystal's r²SCAN+rVV10 structure (indexed on a cell of 3.775, 3.775 and 9.530 Å at 90.0°, 90.0° and 90.0°), with a face of 3.775 × 3.775 Å at 90.0°. Energies are on a 2×3 k-mesh that is shifted off Γ. Levels are on a 4×4 one with Γ, which can miss a band's edge, and so are HSE06's energies, as differences from r²SCAN+rVV10's. One-shot HSE06 is HSE06's energy and levels on r²SCAN+rVV10's orbitals, without self-consistency. There is no vibrational energy, substrate or electrode. The learned potential PET-MAD, with an electrostatic term of ours, relaxed 101 arrangements of a face on 1 cut between the layers of cations, with the inside held, and then 14 whole films. With its steps, r²SCAN+rVV10 relaxed 1 structure. No larger cell was searched, and no other phase unless the film fell into it. Every atom was free, with no symmetry. The other functionals' values are single points on that structure and on its crystal's. By our own marks, a film keeps its phase if at most a twentieth of its middle layers' bonds break, as few are new, and as vectors they lie within 0.35 Å of the crystal's on average. A bond that moves by over 1.2 Å counts as broken.", "known_errors": ["r²SCAN+rVV10's bare surface energies, as means over Wulff shapes, against 17 measured on oxides, nearly all by calorimetry on powders: 28% off on average (our mark is 25%), and 7 are too large in size; the changes between them are 79% off (mark 50%), and 37 of 49 go the right way. This missed our marks. The measurements disagree too: monoclinic ZrO2 has 3.45 J/m² by its heat of solution (Radha et al., 2009), and 1.93 by that of adsorbing water (Drazin and Castro, 2015).", "r²SCAN+rVV10's shifts of the outer atoms, against 18 from diffraction on TiO2, Al2O3, MgO and ZnO: 64% off on average (our mark is 40%), and 12 are too large in size; 16 of 18 have the right sign. This missed our marks.", "The crystals' ionisation energies in HSE06, one-shot or self-consistent, against 9 from photoemission on oxides and GaN: 7% off on average (our mark is 10%), and 3 are too large in size; the changes between them are 71% off (mark 50%), and 24 of 27 go the right way. This missed our marks.", "A search with twice the effort, from another seed, found a lower form, by over 0.02 J/m², in 0 of 40 bare films that keep their phase. The largest gain was 0.00 J/m², or 0% of their mean surface energy.", "The records give the forms so found, but a film with no such start may have missed as much.", "In PBEsol, Quantum ESPRESSO's energies for each area differ from VASP's by 1.1% on average, in 82 of our bare films.", "On average over the 83 of our bare TiO2 films that had both, one-shot HSE06 differs from self-consistent HSE06 by 1.2% in the energy for each area, -0.04 eV (-0.4%) in the ionisation energy and +0.40 eV (+10.1%) in the gap.", "All these functionals put the anatase, brookite and α-PbO₂-type crystals under rutile, but calorimetry has the first two 27 and 7 meV per cation over it (Ranade et al., 2002), so comparisons of TiO2's phases are biased against rutile."], "thickness_at_the_crystal's_density_nm": 2.38, "r²SCAN+rVV10_phase": "Of the 30 bonds that its middle has as cut, it has broken 0, and it has made 0 new. As vectors they lie 0.00 Å from the crystal's. The coordination there is 6.0. So it keeps its phase.", "energies": {"about": "The film's energy over that of its crystal, for the area of its two faces, so it's their mean.", "surface_energy_J_per_m2": {"r²SCAN+rVV10": 1.359, "r²SCAN": 1.177, "PBEsol": 1.099, "LDA": 1.325, "one-shot HSE06": 1.083, "spread_as_percent_of_the_main_value": 20}, "the_compound's_usual_phase": "rutile (P4₂/mnm)", "the_film's_energy_over_that_phase's_crystal_meV_per_cation": {"r²SCAN+rVV10": 237.3, "r²SCAN": 166.8, "PBEsol": 132.0, "LDA": 199.7, "one-shot HSE06": 102.1}, "its_own_crystal's_part_of_that_meV_per_cation": {"r²SCAN+rVV10": -4.3, "r²SCAN": -42.5, "PBEsol": -63.4, "LDA": -35.8, "one-shot HSE06": -90.5}}, "r²SCAN+rVV10_stress": {"about": "The film's stress beyond its crystal's, as the mean of its two faces. It's positive where a face would shrink, and x is along the cell's first axis.", "surface_stress_N_per_m": {"xx": -1.42, "yy": 6.73, "xy": -0.01}}, "levels_eV": {"the_top's_vacuum_over_the_bottom's": {"r²SCAN+rVV10": 0.01, "r²SCAN": 0.01, "PBEsol": 0.01, "LDA": 0.01}, "about_the_edges": "Against the vacuum beside each face. The film's own edges are its last filled and first empty levels, wherever in the film they lie. The crystal's edges are those of the bulk, placed by the mean potential at the middle layers' cations, so they leave out surface states and confinement.", "the_film's_own_edges": {"r²SCAN+rVV10": {"top": {"ionisation_energy": 6.8, "electron_affinity": 4.66}, "bottom": {"ionisation_energy": 6.79, "electron_affinity": 4.65}, "gap": 2.14}, "one-shot HSE06": {"top": {"ionisation_energy": 7.5, "electron_affinity": 3.85}, "bottom": {"ionisation_energy": 7.49, "electron_affinity": 3.84}, "gap": 3.65}}, "the_crystal's_edges": {"r²SCAN+rVV10": {"top": {"ionisation_energy": 7.23, "electron_affinity": 4.68}, "bottom": {"ionisation_energy": 7.22, "electron_affinity": 4.67}, "gap": 2.55}, "one-shot HSE06": {"top": {"ionisation_energy": 7.93, "electron_affinity": 3.87}, "bottom": {"ionisation_energy": 7.92, "electron_affinity": 3.86}, "gap": 4.06}}}, "r²SCAN+rVV10_structure": {"about": "Coordinations are Hoppe's effective ones, with their weighted bond lengths. An anion's charge is Bader's, with its hydrogens'. A face's anions are those down to 1.2 Å under its outer layer of cations.", "space_group_within_0.05_A": "Pma2", "its_cut_leaves_two_like_faces": true, "the_crystal": {"coordination": 6.0, "bond_A": 1.945, "bader_charge_e": 2.36, "anions": ["4 O on 3 cations at 1.95 Å, -1.18 e"]}, "layers_of_cations_from_the_top": {"coordination": [4.2, 6.0, 6.0, 6.0, 6.0, 6.0, 6.0, 6.0, 6.0, 4.2], "bond_A": [1.879, 1.943, 1.945, 1.944, 1.944, 1.944, 1.944, 1.945, 1.943, 1.879], "bader_charge_e": [2.28, 2.36, 2.36, 2.36, 2.36, 2.36, 2.36, 2.36, 2.36, 2.28]}, "spacings_between_them_A": [2.315, 2.389, 2.38, 2.378, 2.38, 2.378, 2.38, 2.39, 2.315], "their_changes_from_the_crystal's_percent": [-2.8, 0.3, -0.1, -0.2, -0.1, -0.2, -0.1, 0.3, -2.8], "each_face's_anions_and_any_foreign_ones_inside": {"top": ["1 O on 2 cations at 1.97 Å, -1.10 e", "1 O on 3 cations at 1.94 Å, -1.19 e"], "bottom": ["1 O on 2 cations at 1.97 Å, -1.10 e", "1 O on 3 cations at 1.94 Å, -1.19 e"]}, "cell_A": [[3.775, 0.0, 0.0], [0.0, 3.775, 0.0], [0.0, 0.0, 36.4]], "fractional_positions": {"O": "0.5019 0.5443 0.8078; 0.0018 0.0421 0.7828; 0.5017 0.9708 0.7398; 0.0013 0.4944 0.7178; 0.0021 0.9964 0.6745; 0.5017 0.4964 0.6525; 0.0017 0.4957 0.6090; 0.5017 0.9958 0.5871; 0.5009 0.4958 0.5436; 0.0010 0.9958 0.5217; 0.5010 0.9955 0.4783; 0.0010 0.4955 0.4564; 0.0001 0.9955 0.4129; 0.5002 0.4956 0.3910; 0.0002 0.4957 0.3475; 0.5007 0.9957 0.3255; 0.4986 0.4937 0.2822; 0.9991 0.9700 0.2601; 0.4992 0.0417 0.2173; 0.9993 0.5438 0.1922", "Ti": "0.5017 0.9821 0.7927; 0.0021 0.0035 0.7291; 0.0015 0.4961 0.6634; 0.5017 0.4957 0.5980; 0.5010 0.9957 0.5327; 0.0010 0.9955 0.4673; 0.0002 0.4954 0.4020; 0.5000 0.4957 0.3366; 0.4996 0.0026 0.2709; 0.9992 0.9816 0.2073"}}, "run_times": ["a crystal's r²SCAN+rVV10 relaxation in VASP, with steps from PET-MAD, 2 runs (6 atoms): 218 to 370 s each on 8 vCPUs (AMD EPYC, Intel Xeon).", "a search of the faces with the learned potential PET-MAD, 2 runs (30 atoms): 130 to 315 s each on 16 vCPUs (AMD EPYC, Intel Xeon).", "a film's r²SCAN+rVV10 relaxation in VASP, with steps from PET-MAD (30 atoms): 421 s on 16 vCPUs (AMD EPYC).", "a film's single points in VASP, in r²SCAN+rVV10, r²SCAN, PBEsol and the LDA, with Bader's charges by critic2 (30 atoms): 418 s on 16 vCPUs (Intel Xeon).", "a film's one-shot HSE06 single point in VASP, after one in r²SCAN+rVV10 (30 atoms): 922 s on 16 vCPUs (AMD EPYC).", "a crystal's single points in VASP, in r²SCAN+rVV10, r²SCAN, PBEsol and the LDA, with Bader's charges by critic2, 3 runs (6 atoms): 78 to 302 s each on 8 vCPUs (AMD EPYC).", "a crystal's one-shot HSE06 single point in VASP, after one in r²SCAN+rVV10, 3 runs (6 atoms): 133 to 351 s each on 8 vCPUs (AMD EPYC)."]}